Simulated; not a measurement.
{"formula": "Mg3Si2", "space_group": "C2/c", "property": "Bader charges", "method": {"name": "r²SCAN, with Bader's analysis of the density", "program": "our DFT code", "known_error": "In our tests on over 100 crystals, our DFT code's and VASP's mean charges of an element differed by 0.01 e in the median, and by about 0.3 e at most, in perchlorates, where our DFT code's match a calculation with all the electrons."}, "notes": ["A Bader charge is not an oxidation state: in a salt it's usually smaller, and in an alloy it also counts how the atoms share the space.", "Our own script averages the atoms' charges, and gives any maximum of the density on a bond between two like atoms of a non-metal or metalloid to those atoms.", "Electrons between the atoms, as in an electride, count as an atom's unless the density has a maximum there."], "caution": "The crystal's structure or ground state is in some doubt; see the notes after the results.", "structure": {"cell": {"a": 8.244, "b": 7.329, "c": 6.516, "beta": 104.12}, "sites": [["Mg", "4e", 0, 0.1407, 0.25], ["Mg", "8f", 0.185, 0.4571, 0.9816], ["Si", "8f", 0.1166, 0.2196, 0.6632]], "relaxed_in": "r²SCAN", "starting_structure": "a calculated one from the Open Quantum Materials Database"}, "values": {"mean_charges_e": {"Mg": 1.55, "Si": -2.33}, "mean_basin_volumes_Å3": {"Mg": 6.9, "Si": 37.4}}, "ground_state": {"method": "r²SCAN", "program": "our DFT code", "energy_above_hull_meV_per_atom": 146, "magnetic_order": "none"}, "notes_on_the_results": {"notes": ["The remaining notes are on the crystal's structure and ground state.", "Learned potentials relaxed some other structures of this formula and put them higher, and DFT didn't calculate them, so one may still be lower."]}, "run_times": {"this_property": ["Our DFT code, r²SCAN single point with Bader charges (10 atoms, 486 k-points): 15 s on 16 vCPUs (Intel Xeon)."]}}